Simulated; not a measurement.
{"formula": "Sc6SbAs2Te3", "space_group": "C2/m", "property": "electric field gradients and quadrupole couplings", "method": {"name": "r²SCAN", "program": "dft", "known_error": "In our tests on 74 crystals, 83 quadrupole couplings of various elements lay typically 10% from the measured ones, and within 25% four times in five, though small ones can be far off."}, "notes": ["The gradients are for atoms at rest. Vzz is the tensor's principal value of largest size. A coupling is the size of eQVzz/h, for the isotope's tabulated quadrupole moment Q (Stone, IAEA, INDC(NDS)-0833, 2021). A site's number counts its element's sites in the structure's order.", "Spin–orbit coupling is left out, which can move the gradients at and beside Sb and Te. In our tests it moved some heavy elements' by next to nothing, and Bi's in Bi₂Se₃ by over half."], "caution": "Some of these results are doubtful; see the notes after them.", "values": {"sites": {"Sc1": {"Vzz_1e21_V_per_m2": -0.3, "asymmetry": 0.54, "isotope": "45Sc", "quadrupole_coupling_size_MHz": 1.59, "highest_NQR_line_MHz": 0.331}, "Sc2": {"Vzz_1e21_V_per_m2": -0.27, "asymmetry": 0.86, "isotope": "45Sc", "quadrupole_coupling_size_MHz": 1.45, "highest_NQR_line_MHz": 0.285}, "Sc3": {"Vzz_1e21_V_per_m2": 0.35, "asymmetry": 0.67, "isotope": "45Sc", "quadrupole_coupling_size_MHz": 1.85, "highest_NQR_line_MHz": 0.376}, "Sb": {"Vzz_1e21_V_per_m2": 2.25, "asymmetry": 0.09, "isotope": "121Sb", "quadrupole_coupling_size_MHz": 29.5, "highest_NQR_line_MHz": 8.83}, "As": {"Vzz_1e21_V_per_m2": -1.06, "asymmetry": 0.09, "Vzz_axis": "towards a neighbouring Sc", "isotope": "75As", "quadrupole_coupling_size_MHz": 7.94, "highest_NQR_line_MHz": 3.98}, "Te1": {"Vzz_1e21_V_per_m2": 4.25, "asymmetry": 0.2}, "Te2": {"Vzz_1e21_V_per_m2": 3.6, "asymmetry": 0.1}}}, "structure": {"cell": {"a": 17.829, "b": 4.036, "c": 8.201, "beta": 104.12}, "sites": [["Sc", "4i", 0.1685, 0, 0.1172], ["Sc", "4i", 0.1766, 0, 0.5661], ["Sc", "4i", 0.487, 0, 0.7483], ["Sb", "2a", 0, 0, 0], ["As", "4i", 0.3319, 0, 0.6623], ["Te", "2c", 0, 0, 0.5], ["Te", "4i", 0.3367, 0, 0.1654]], "relaxed_in": "r²SCAN", "starting_structure": "a calculated one from the Alexandria database"}, "ground_state": {"method": "r²SCAN", "program": "dft", "energy_above_hull_meV_per_atom": 41, "magnetic_order": "none"}, "notes_on_the_results": {"notes": ["By Löwdin's projections, As's p orbital along the axis of Vzz holds 1.40 electrons, and the two across it 1.40 each on average. These counts move charge from anions to cations, so they compare only between sites with like neighbours, and to about 0.03 electron. In our tests an imbalance of under 0.2 electron followed the gradient poorly.", "At Sc1, Sc2, Sc3, Sb, Te1 and Te2, a coarser mesh of k-points may change the gradient by up to a quarter, or by 0.04 × 10²¹ V/m² where it is small.", "Where the asymmetry is near 1, Vzz's sign and axis say little."]}, "run_times": {"this_property": ["r²SCAN single point with electric field gradients, 2 runs (12 atoms): 14 s (288 k-points) and 29 s (756 k-points) on 16 vCPUs (AMD EPYC).", "r²SCAN single point (12 atoms, 288 k-points): 29 s on 16 vCPUs (AMD EPYC).", "Together these used 19 vCPU-minutes."]}}